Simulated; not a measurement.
{"property": "core-level binding energies and their shifts (XPS)", "surface": "β-Si₃N₄(0001) with 6.0 NH₂ and 6.0 NH per nm²", "species": "F2 (fluorine), after a reaction on the surface. It is split into FH2N (with NH2 from the slab, with no bond to the surface) and F (bonded to the surface's Si). Within the adsorbate 1 F–F bond opened. Within the slab 1 Si–N bond opened.", "structure_from": "r²SCAN+rVV10 in our DFT code relaxed it, after a search with a learned potential. That search was for the whole adsorbate and met this product on the way, so other products may lie lower, and the barrier to it wasn't calculated. In that functional it lies at -4.14 eV from the clean slab and the free adsorbate.", "series": ["Core levels of the products of the adsorption of the halogens on β-Si₃N₄(0001) with 6.0 NH₂ and 6.0 NH per nm², changing the halogen", "Core levels of the products of the adsorption of fluorinating gases on β-Si₃N₄(0001) with 6.0 NH₂ and 6.0 NH per nm², changing the gas", "Core levels of the products of the adsorption of F2 on NHx-ended nitrides, changing the nitride", "Core levels of the products of the adsorption of F2 on the metals, nitrides and oxides that meet in selective deposition, changing the surface", "Core levels of the products of the adsorption of F2 on β-Si₃N₄(0001), changing how the surface is ended"], "slab": "The slab was cut from the bulk crystal, with five atomic planes. Its lowest layers are held at the bulk's places, and their cut bonds are capped with H. Its top was annealed with the learned potential PET-MAD-S 1.6, and r²SCAN+rVV10 then chose among several forms. Here its cell has 45 Si, 69 N, 45 H and 2 F in all, on 1.50 nm², which makes 0.67 of the added species per nm². The crystal's own narrow channels run straight through the slab, to its held back.", "definition": "A binding energy is the energy that takes one electron out of that atom's core shell, with the other electrons relaxed and the nuclei held, as in the main line of an X-ray photoelectron spectrum (XPS). It counts from the clean face's vacuum level, with the substrate's own lines held where they are on the clean face, as spectra are aligned in practice. A measured spectrum counts from the sample's Fermi level, and so lies several eV lower, so it's the distances between the lines here, the substrate's included, that compare with one. A shift is this line less the other, so that a positive one is a higher binding energy. Its initial-state part is the change in the depth of the shell's Kohn–Sham level without a hole, and its final-state part is the rest, which is negative where the hole is better screened. Satellites, multiplets and vibrations are left out.", "method": "Plane-wave PAW DFT in VASP 6.6.1, in r²SCAN, HSE06 and PBEsol, all on that one structure, with a cutoff of 450 eV, real-space projectors, Gaussian smearing of 0.05 eV, the Γ point, and the Coulomb kernel cut off across the vacuum. The PAW files are Si_GW, N_GW, H and F. Each energy is the difference of two self-consistent total energies, with and without the hole (ΔSCF). The hole is spherical and has no spin, and the rest of the core is frozen. The runs have no spin. The electron leaves the slab. Our own classical correction turns the thin slab, with a hole in every cell, into a thick solid with one hole. It treats the hole as a charge in a layered dielectric (after Komsa and Pasquarello, Phys. Rev. Lett. 110, 095505, 2013), whose permittivity is the slab's own answer to a field in r²SCAN. With a hole the bands' fillings are held, with few or no empty bands, so VASP's warnings of too few bands and of their order are expected. The energy is minimised until a step gains under 3 meV, or for at most 16 steps (twice, if those still gain over 30), in PBEsol from the ground state's orbitals, and then in each other functional from the last one's. That aims at the state which grows out of the ground state, though where the hole pulls an empty level down, electrons can drift into it. Charges are Bader's, from critic2, and count the hole's own. They're only a rough guide to a shift, since a hole makes its atom's basin swell, and the border between two atoms of one element moves easily. So a species' gain of Bader electrons overstates what the hole draws from the slab, most of all where its atom is bonded to the surface. A bond here is a distance within about 0.4 Å of the sum of two covalent radii.", "scale": "The calculation gives only differences, so each functional is made to match one measured line of each element, which no shift depends on: F 1s at 694.31 eV in HF gas (as given by Beach, 1985); Si 2p3/2 at 107.1 eV in SiH4 gas (our estimate from the 107.3 eV that Ozaki et al., 2016 give for Si 2p, which we take for the doublet's centre); N 1s at 405.52 eV in NH3 gas (as given by Jana and Herbert, 2023).", "known_errors": "Our lab check was on OH, water and small molecules on oxides, half of them on TiO₂. r²SCAN missed 14 measured shifts between two lines of one element in one sample by 0.30 eV on average, or 11% of their mean size (HSE06 by 0.31 eV and PBEsol by 0.29 eV), and by 1.1 at most, and had the right sign in 14 of the 14 of 0.2 eV or more. It missed 4 distances between lines of unlike elements by 0.34 eV on average, or 0.16% (HSE06 by 0.26 eV and PBEsol by 0.53 eV), and by 0.5 at most. That met our own marks. It had no case like this one, with such a species on this sort of substrate, so these values' errors may be larger. On the molecules by which we chose the PAW files, r²SCAN's shifts differed on average from those of all-electron PySCF, whose whole core relaxes, by 0.03 eV for F (3%; 8 molecules; 0.01 eV in the final-state part alone), 0.18 eV for Si (7%; 6 molecules; 0.11 eV in the final-state part alone) and 0.04 eV for N (1%; 8 molecules; 0.02 eV in the final-state part alone). In tests on a few insulators and semiconductors, a line moved by 0.03 eV on average and 0.16 at most with the holes twice as far apart, at the same coverage (21 holes, in PBEsol); by 0.03 eV on average and 0.10 at most with a thicker slab (9 holes, in PBEsol); by 0.01 eV on average and 0.08 at most with a finer k-mesh (15 holes, in PBEsol); by 0.03 eV on average and 0.13 at most with a cutoff of 600 eV and exact projectors (9 holes, in r²SCAN). Between our thin slabs of one compound, the distance of the substrate's own lines from each other varies by up to about 0.4 eV (0.7 in SrTiO₃). No shift of a surface species from a free molecule was checked against measurements, and such a one also has the error of the face's vacuum level. The lines are for this coverage, and include the field of the species in the other cells. In three PBEsol tests outside metals, a quarter of the coverage moved a line by 0.14 to 0.37 eV, or 14 to 27% of the species' change to the vacuum level. A line also depends on its structure: bonds 0.02 Å shorter moved one molecule's Hf 4f by 0.22 eV.", "substrate": {"about": "Its own lines are of a hole on one atom near the clean slab's middle, which is only 4 Å under its outermost atoms, moved by their initial-state shifts to the mean of that element's atoms there.", "binding_energy_eV": {"Si 2p3/2": {"r²SCAN": 104.67, "HSE06": 104.68, "PBEsol": 104.55}, "N 1s": {"r²SCAN": 400.42, "HSE06": 400.44, "PBEsol": 400.55}}, "standard_deviation_of_those_atoms'_levels_in_r²SCAN_eV": {"Si": 0.05, "N": 0.1}, "electronic_permittivity_in_the_slab's_middle_in_r²SCAN": 4.1, "change_of_the_vacuum_level_from_the_clean_face's_in_r²SCAN_eV": 0.63}, "lines": [{"line": "F 1s", "atom": "F1", "which_is": "F, bonded to Si of the surface", "atoms_like_it_with_itself": 1, "bond_lengths_ang": {"surface Si": [1.61]}, "hydrogen_bonds": ["accepted from N, 2.09 Å from the H"], "height_over_the_clean_face's_outermost_heavy_atom_ang": -0.2, "binding_energy_eV": {"r²SCAN": 689.93, "HSE06": 689.82, "PBEsol": 689.86}, "shifts": [{"from": "free F2's F bonded to F", "eV": {"r²SCAN": -6.82, "HSE06": -6.91, "PBEsol": -6.98}, "initial-state_part_in_r²SCAN_eV": -4.48, "final-state_part_in_r²SCAN_eV": -2.34}], "in_r²SCAN": {"bader_charge_without_and_with_the_hole_e": [-0.87, -0.05], "species'_gain_of_bader_electrons_with_the_hole": 0.17, "correction_for_the_hole's_images_already_included_eV": 2.01}}, {"line": "F 1s", "atom": "F2", "which_is": "F, bonded to N of the surface", "atoms_like_it_with_itself": 1, "bond_lengths_ang": {"surface N": [1.45]}, "height_over_the_clean_face's_outermost_heavy_atom_ang": 1.7, "rerun": "So r²SCAN and HSE06 were run again from r²SCAN's own ground state, which stops sooner, with less of that transfer, and those are the values here. Where a transfer is real, the first value may be the better one. PBEsol's correction for the images takes the new dipole too. At first r²SCAN gave 690.22 eV.", "doubt": "Its energy was slow to settle, probably as electrons drifted into a level that the hole pulls down. So every functional's value may include some or all of that transfer, and a measured line may be split, or lie higher. ", "binding_energy_eV": {"r²SCAN": 690.46, "HSE06": 690.49, "PBEsol": 690.44}, "shifts": [{"from": "free F2's F bonded to F", "eV": {"r²SCAN": -6.29, "HSE06": -6.25, "PBEsol": -6.4}, "initial-state_part_in_r²SCAN_eV": -3.78, "final-state_part_in_r²SCAN_eV": -2.51}], "in_r²SCAN": {"bader_charge_without_and_with_the_hole_e": [-0.41, 0.16], "species'_gain_of_bader_electrons_with_the_hole": 0.45, "correction_for_the_hole's_images_already_included_eV": 2.25}}, {"line": "Si 2p3/2", "atom": "Si3", "which_is": "surface Si bonded to 3 N, and to F of the species", "atoms_like_it_with_itself": 1, "bond_lengths_ang": {"N": [1.7, 1.71, 1.72], "species F": [1.61]}, "height_over_the_clean_face's_outermost_heavy_atom_ang": -1.5, "binding_energy_eV": {"r²SCAN": 105.41, "HSE06": 105.43, "PBEsol": 105.25}, "shifts": [{"from": "the substrate's own line", "eV": {"r²SCAN": 0.74, "HSE06": 0.75, "PBEsol": 0.7}, "initial-state_part_in_r²SCAN_eV": 0.36, "final-state_part_in_r²SCAN_eV": 0.38}], "in_r²SCAN": {"bader_charge_without_and_with_the_hole_e": [3.13, 3.2], "correction_for_the_hole's_images_already_included_eV": 1.91}}, {"line": "N 1s", "atom": "N4", "which_is": "surface N bonded to 2 H, and to F of the species", "atoms_like_it_with_itself": 1, "bond_lengths_ang": {"H": [1.02, 1.03], "species F": [1.45]}, "hydrogen_bonds": ["donated to N, 2.31 Å from the H", "donated to F, 2.09 Å from the H"], "height_over_the_clean_face's_outermost_heavy_atom_ang": 1.6, "rerun": "So r²SCAN and HSE06 were run again from r²SCAN's own ground state, which stops sooner, with less of that transfer, and those are the values here. Where a transfer is real, the first value may be the better one. PBEsol's correction for the images takes the new dipole too. At first r²SCAN gave 404.87 eV.", "doubt": "Its energy was slow to settle, probably as electrons drifted into a level that the hole pulls down. So every functional's value may include some or all of that transfer, and a measured line may be split, or lie higher. ", "binding_energy_eV": {"r²SCAN": 405.2, "HSE06": 405.38, "PBEsol": 405.0}, "shifts": [{"from": "the substrate's own line", "eV": {"r²SCAN": 4.78, "HSE06": 4.94, "PBEsol": 4.45}, "initial-state_part_in_r²SCAN_eV": 3.25, "final-state_part_in_r²SCAN_eV": 1.53}], "in_r²SCAN": {"bader_charge_without_and_with_the_hole_e": [-0.49, -0.65], "correction_for_the_hole's_images_already_included_eV": 2.19}}], "agreement_of_the_functionals": {"shifts_whose_sign_they_agree_on": 4, "shifts_whose_sign_they_disagree_on": 0, "their_mean_span": "0.21 eV, or 5% of the shifts' mean size"}, "clean_face's_top_atoms'_binding_energies_in_r²SCAN_eV": ["N bonded to 2 H and Si, 0.0 Å deep: 402.16", "Si bonded to 4 N, 1.4 Å deep: 104.83", "N bonded to H and 2 Si, 1.5 Å deep: 400.95", "N bonded to 3 Si, 1.2 Å deep: 400.59", "Si bonded to 4 N, 2.9 Å deep: 104.71", "N bonded to 3 Si, 2.9 Å deep: 400.64"], "structure": {"about": "In Å, with z along the outward normal. The atoms with lines are numbered, and the rest of the species and the slab's nearest atoms follow.", "cell_ang": [[13.158, 0.0, 0.0], [-6.579, 11.395, 0.0], [0.0, 0.0, 21.0]], "atoms": ["F1 0.00 0.00 0.00", "F2 -1.47 1.79 1.88", "Si3 -0.49 -0.81 -1.30", "N4 -0.17 2.41 1.73", "H 0.31 1.68 1.21", "H -0.40 3.13 1.04", "N 0.20 -2.36 -1.31", "N -2.18 -1.03 -1.10", "N 0.03 -0.01 -2.72", "H -0.23 -2.99 -0.64", "H -2.69 3.26 0.38", "H -1.55 1.79 -0.55", "H 1.68 1.97 -0.60", "N 2.05 1.37 -1.33", "Si -0.46 -0.83 -4.17", "H -3.68 0.11 1.03", "Si -2.84 -2.62 -1.24", "Si -3.23 0.34 -1.23", "N -2.28 4.16 0.18", "Si 1.05 1.38 -2.71", "N -2.20 1.70 -1.33", "Si 0.71 -3.24 -2.70", "H -2.33 4.74 1.01", "H -0.21 4.61 -0.64", "H 1.70 -2.78 0.33", "N -2.18 -1.03 -4.14", "N 0.25 -2.41 -4.16", "N 2.33 4.06 0.17"]}, "run_times": ["the ground state of a slab in VASP, in PBEsol and then r²SCAN and then HSE06, with its answer to a field (161 atoms): 1,555 s on 16 vCPUs (AMD EPYC).", "a core hole of a slab in VASP, in PBEsol and then r²SCAN and then HSE06, 4 runs (161 atoms): 828 to 2,276 s each on 16 vCPUs (AMD EPYC).", "a core hole of a slab in VASP, in r²SCAN and then HSE06, 2 runs (161 atoms): 1,247 to 1,646 s each on 16 vCPUs (AMD EPYC)."]}